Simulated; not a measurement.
{"formula": "Cs5Rb3Cl8", "space_group": "R-3m", "property": "orbital make-up of the electronic states", "method": {"name": "r²SCAN+rVV10, with Löwdin's projections of the states", "program": "our DFT code", "known_error": "In our tests on 61 crystals, our DFT code and VASP agreed within 0.05 eV on a centre and 1 point on a share nine times in ten, but another choice of orbitals often changes a share by 10 to 60% of itself, and typically moves a centre by 0.1 eV, or by 0.3 for an early metal's d and 0.7 for a metal's p."}, "notes": ["Our DFT code projects the states on free atoms' orbitals, made orthogonal by Löwdin's method, and our own script averages over energy, so counts and shares are approximate.", "A shell's centre is the mean energy of the middle 80% of its filled states, over all its element's atoms, and its marks are the means around their 10% and 90% points. Its count includes its share of the bonds, so a formally empty shell has one too.", "Energies are from the valence-band top, and states are counted down to −17 eV. A shell may have gaps between its marks, so its centre is a mean and needn't be a level. Weight in a distant band can pull a mark far out, and the centre too.", "The shares of the highest filled and the lowest empty state are means over any states that are degenerate with them. Those within 0.3 eV can differ, since a flatter band nearby can outweigh that state.", "The empty d shell of Cs isn't projected on, so the other atoms' shares take in part of that weight.", "These states are calculated without spin–orbit coupling, which would split Cs 5p and Rb 4p.", "The remaining notes are on the crystal's structure and ground state.", "The gap of a halide in r²SCAN+rVV10 is typically 25 to 35% too narrow, by our tests."], "caution": "Some of these results are doubtful; see the notes after them.", "values": {"filled_shells": {"Cs 5p": {"electrons_per_atom": 6.0, "centre_eV": -5.86, "lower_mark_eV": -6.1, "upper_mark_eV": -5.6}, "Rb 4p": {"electrons_per_atom": 6.0, "centre_eV": -8.32, "lower_mark_eV": -8.4, "upper_mark_eV": -8.3}, "Cl 3p": {"electrons_per_atom": 5.8, "centre_eV": -0.35, "lower_mark_eV": -0.7, "upper_mark_eV": -0.1}}, "shares_within_0.3_eV_of_the_valence_band_top_percent": {"Cl 3p": 96, "the rest": 4}, "shares_within_0.3_eV_of_the_conduction_band_bottom_percent": {"Cl 3p": 1, "the rest": 99}, "shares_of_the_highest_filled_state_percent": {"Cl 3p": 94, "the rest": 6}, "shares_of_the_lowest_empty_state_percent": {"the rest": 100}}, "structure": {"cell": {"a": 9.579, "c": 23.584}, "sites": [["Cs", "3a", 0, 0, 0], ["Cs", "3b", 0, 0, 0.5], ["Cs", "9d", 0.5, 0, 0.5], ["Rb", "9e", 0.5, 0, 0], ["Cl", "6c", 0, 0, 0.2553], ["Cl", "18h", 0.1629, 0.8371, 0.5871]], "relaxed_in": "r²SCAN+rVV10", "starting_structure": "a calculated one from the Alexandria database"}, "ground_state": {"method": "r²SCAN+rVV10", "program": "our DFT code", "energy_above_hull_meV_per_atom": 31, "magnetic_order": "none"}, "notes_on_the_results": {"notes": ["The highest energy at which Cs 5p holds most of the states is −5.54 eV, and the next band begins 4.65 eV above that. The highest energy at which Rb 4p holds most of the states is −8.24 eV, and the next band begins 2.05 eV above that.", "The rest of the states lies in shells that aren't named, such as most elements' outer s, or in no orbital, as between the atoms. At the conduction-band bottom it is so large that the named shells are a poor description. Most metals' empty p shells aren't projected on, so their neighbours' counts and shares take in part of that weight."]}, "run_times": {"this_property": ["Our DFT code, r²SCAN+rVV10 single point with density of states (16 atoms, 4×4×4 k-mesh, 7×7×7 k-mesh for the density of states): 17 s on 16 vCPUs (AMD EPYC)."]}}